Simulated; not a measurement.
{"material": "Ti₂N on ZnO(0001)", "family": "contacts to zinc oxide and gallium oxide", "design": {"semiconductor": "ZnO", "face": "(0001)", "contact": "Ti2N"}, "name": "Ti₂N on ZnO(0001)", "semiconductor": "ZnO", "semiconductor_face": "(0001)", "contact": "Ti2N", "contact_structure": "relaxed from COD 1100031", "contact_space_group": "P4_2/mnm", "spin": "none, so any magnetic order is left out", "terminating_element": null, "segregated_element": null, "method": "Periodic cells of alternating semiconductor and contact, each with two interfaces and its own orientation of the contact, which takes the strain. The learned potential PET-MAD chose each cell's endings and arrangement. Our DFT code then relaxed all but the semiconductor's middle in r²SCAN (PAW, 480 eV). A barrier joins r²SCAN's Fermi level to the bulk's HSE06 band edges through the electrostatic potential in that middle, with spin–orbit coupling in the valence edge. It is the named face's, and the interface energy is the mean of that face's and the opposite one's. The interface energy is against the bulk semiconductor and the strained contact, whose strain energy is the learned potential's, at the chemical potentials given, which are in the middle of any range that is left free, and against the pure element for any added atoms. That with no reservoir has each cell at the potentials that favour it least, of those that the two crystals allow. A relaxation has settled once its forces are under 0.12 eV/Å and the next step promises under 0.03 eV, or once they are under 0.35 eV/Å and two steps have gained under 0.03 eV.", "check_against_measurements": {"summary": "This method failed its comparison with measurements on such contacts. Against published electron barriers of 28 contacts on ZnO and β-Ga₂O₃, it was 0.57 eV off (root mean square), and 0.28 eV too low on average. The difference between two contacts was 0.75 eV off, which is worse than the 0.25 eV of predicting none, as it makes barriers vary with the metal far more than measured ones do. Compounds and interface energies are unchecked. That comparison came before the search was made to favour stoichiometric faces, and a rerun of most of its cases was still worse than predicting none. The calculated gaps of ZnO and β-Ga₂O₃ are only 2.50 and 4.19 eV, against a measured 3.35 (as quoted in Allen's thesis, University of Canterbury, 2008) and 4.88 (as quoted by Mock et al., Physical Review B 96, 245205, 2017), so hole barriers are probably too low. So these values are this method's, and aren't known to be a real contact's.", "properties": {}}, "notes": ["on this polar face the barrier is rough, as the potential's slope in the semiconductor's middle is followed in a straight line to the face", "every interface is clean and at 0 K; the search lets the outer 3 to 4 Å of each crystal mix, which for a reactive metal can take up most or all of the contact, as that may be only 11 Å thick", "the search is short and can miss the lowest arrangement, and the barriers have no image lowering or band bending", "the k-mesh is shifted to leave out the zone's centre, so states at a band's very edge aren't sampled; a negative barrier means that the Fermi level lies in the band, and its size is rough", "VASP supplied the band edges' small steps from the k-mesh to the true extrema, and the spin–orbit shift", "in choosing the cells, any more or less O than a stoichiometric face has was priced at whichever end of the semiconductor's range of chemical potentials favours it least", "the search could add or remove outer atoms, so the element that meets the contact needn't be the one that usually ends this face"], "caution": "Some of these results are doubtful; see the notes after them.", "electron_barrier_eV": -0.23, "hole_barrier_eV": 2.73, "hse06_band_gap_eV": 2.5, "interface_energy_J_per_m2": -2.53, "interface_energy_with_no_reservoir_J_per_m2": 0.4, "values_are": "means over the cells", "cells_without_a_result": 0, "barrier_standard_error_eV": 0.56, "barrier_standard_error_is": "from these cells' scatter", "chemical_potentials_against_the_elements_eV": {"Zn": -1.64, "O": -1.64, "Ti": -1.1, "N": -2.2}, "cells": [{"contact_face": "(101)", "contact_strains_percent": [-1.6, -3.1], "area_angstrom2": 54.5, "formula": "N16O57Ti39Zn48", "electron_barrier_eV": 0.34, "hole_barrier_eV": 2.16, "interface_energy_J_per_m2": -2.86, "rough_electron_barrier_at_the_opposite_face_eV": -0.48, "depth_of_the_deepest_atom_whose_bonding_differs_from_the_bulks_angstrom": 5.5, "k_mesh": [6, 4, 1], "largest_force_eV_per_angstrom": 0.073, "relaxation_settled": true, "thickest_mixed_layer_angstrom": 1.0, "contact_atoms": 55, "contact_atoms_over_3.6_angstrom_from_the_semiconductors": 21, "structure_from_the_learned_potential": {"lattice_angstrom": [[0.0, 5.61, 0.0], [-9.716, 0.0, 0.0], [2.667, -0.109, 34.911]], "species": ["Ti", "Ti", "Ti", "Ti", "N", "N", "N", "N", "Ti", "Ti", "Ti", "Ti", "O", "O", "O", "O", "Ti", "Ti", "Ti", "Ti", "O", "O", "O", "Zn", "Zn", "Zn", "Zn", "Zn", "Zn", "O", "O", "O", "O", "O", "O", "Zn", "Zn", "Zn", "Zn", "Zn", "Zn", "O", "O", "O", "O", "O", "O", "Zn", "Zn", "Zn", "Zn", "Zn", "Zn", "O", "O", "O", "O", "O", "O", "Zn", "Zn", "Zn", "Zn", "Zn", "Zn", "O", "O", "O", "O", "O", "O", "Zn", "Zn", "Zn", "Zn", "Zn", "Zn", "O", "O", "O", "O", "O", "O", "Zn", "Zn", "Zn", "Zn", "Zn", "Zn", "O", "O", "O", "O", "O", "O", "Zn", "Zn", "Zn", "Zn", "Zn", "Zn", "Zn", "O", "Zn", "O", "O", "Zn", "Zn", "O", "Zn", "Zn", "O", "O", "O", "O", "O", "O", "Ti", "Ti", "Ti", "O", "O", "O", "O", "Ti", "Ti", "Ti", "Ti", "N", "N", "N", "N", "Ti", "Ti", "Ti", "Ti", "Ti", "Ti", "Ti", "Ti", "N", "N", "N", "N", "Ti", "Ti", "Ti", "Ti", "Ti", "Ti", "Ti", "Ti", "N", "N", "N", "N", "Ti", "Ti", "Ti", "Ti"], "cartesian_positions_angstrom": [[-6.746, 4.513, -14.934], [-7.516, 1.701, -14.94], [-1.9, 4.513, -14.925], [-2.671, 1.716, -14.897], [-8.379, 3.475, -14.313], [-1.036, 0.69, -14.301], [-5.898, 0.686, -14.262], [-3.509, 3.479, -14.236], [-9.15, 5.194, -13.616], [-0.253, 2.401, -13.561], [-4.309, 5.173, -13.536], [-5.086, 2.378, -13.504], [-5.982, 4.117, -13.018], [-8.321, 1.328, -13.003], [-1.068, 4.154, -12.998], [-3.473, 1.292, -12.895], [-1.863, 0.301, -12.413], [-7.526, 3.044, -12.349], [-6.781, 0.213, -12.332], [-2.604, 3.112, -12.257], [-8.403, 4.724, -11.822], [-5.975, 1.92, -11.757], [-0.995, 1.927, -11.672], [-4.795, 4.659, -10.396], [-9.308, 2.096, -10.227], [-1.983, 4.65, -10.033], [-3.394, 2.189, -9.931], [-7.371, 4.663, -9.972], [-6.916, 1.696, -9.972], [-0.026, 1.884, -8.287], [-4.822, 4.669, -8.26], [-1.63, 4.664, -8.14], [-8.068, 4.668, -8.152], [-6.468, 1.87, -8.098], [-3.26, 1.862, -8.035], [-9.7, 0.016, -7.59], [-1.594, 2.782, -7.493], [-4.886, 2.86, -7.48], [-3.268, 5.587, -7.477], [-8.139, 2.799, -7.491], [-6.4, 5.592, -7.476], [-6.473, -0.003, -5.532], [-8.111, 2.804, -5.545], [-3.235, -0.004, -5.526], [-4.866, 2.814, -5.527], [0.003, 0.005, -5.609], [-1.609, 2.804, -5.542], [-8.11, 4.68, -4.904], [-0.004, 1.85, -4.892], [-4.854, 4.677, -4.878], [-6.486, 1.872, -4.895], [-1.6, 4.678, -4.903], [-3.24, 1.874, -4.9], [-8.097, 4.675, -2.929], [0.0, 1.87, -2.929], [-4.858, 4.675, -2.929], [-6.478, 1.87, -2.929], [-1.619, 4.675, -2.929], [-3.239, 1.87, -2.929], [-6.478, 0.0, -2.296], [-8.097, 2.805, -2.296], [-3.239, 0.0, -2.296], [-4.858, 2.805, -2.296], [0.0, 0.0, -2.296], [-1.619, 2.805, -2.296], [-6.478, 0.0, -0.316], [-8.097, 2.805, -0.316], [-3.239, 0.0, -0.316], [-4.858, 2.805, -0.316], [0.0, 0.0, -0.316], [-1.619, 2.805, -0.316], [-8.097, 4.675, 0.316], [0.0, 1.87, 0.316], [-4.858, 4.675, 0.316], [-6.478, 1.87, 0.316], [-1.619, 4.675, 0.316], [-3.239, 1.87, 0.316], [-8.097, 4.675, 2.296], [0.0, 1.87, 2.296], [-4.858, 4.675, 2.296], [-6.478, 1.87, 2.296], [-1.619, 4.675, 2.296], [-3.239, 1.87, 2.296], [-6.478, 0.0, 2.929], [-8.097, 2.805, 2.929], [-3.239, 0.0, 2.929], [-4.858, 2.805, 2.929], [0.0, 0.0, 2.929], [-1.619, 2.805, 2.929], [-6.433, -0.027, 4.892], [-8.137, 2.837, 4.886], [-3.248, -0.013, 4.98], [-4.872, 2.826, 4.926], [-0.005, 0.016, 4.953], [-1.63, 2.786, 4.991], [-8.074, 4.702, 5.526], [0.032, 1.866, 5.604], [-4.876, 4.646, 5.651], [-6.501, 1.857, 5.675], [-1.602, 4.674, 5.358], [-3.294, 1.871, 5.355], [-7.738, 2.784, 7.619], [0.121, 1.977, 7.592], [-6.397, 0.355, 7.686], [-4.734, 4.814, 7.69], [-7.978, 4.736, 7.552], [-1.297, 3.029, 8.352], [-3.203, 0.235, 8.385], [-6.525, 1.896, 8.926], [-9.301, 0.226, 8.566], [-4.848, 3.156, 8.82], [-3.076, 2.2, 8.851], [-1.383, 4.983, 8.801], [-8.423, 0.644, 10.316], [-0.952, 2.904, 10.375], [-3.327, 5.709, 10.414], [-5.524, 3.265, 10.645], [-7.049, 1.957, 10.757], [-1.725, 4.602, 10.901], [-2.519, 1.796, 10.927], [-8.096, 3.517, 11.496], [-0.969, 0.706, 11.563], [-5.771, 0.837, 11.65], [-3.212, 3.537, 11.648], [-8.88, 5.27, 11.996], [0.004, 2.43, 12.092], [-4.242, 5.258, 12.134], [-4.89, 2.538, 12.295], [-0.777, 4.173, 12.815], [-3.311, 1.335, 12.89], [-8.159, 1.357, 12.902], [-5.668, 4.201, 13.105], [-7.325, 3.162, 13.496], [-1.674, 0.324, 13.51], [-2.403, 3.132, 13.548], [-6.537, 0.356, 13.56], [-4.809, 4.073, 14.866], [0.054, 4.083, 14.712], [-4.115, 1.262, 14.792], [-9.003, 1.287, 14.756], [-5.702, 0.189, 15.481], [-0.831, 0.173, 15.435], [-8.106, 2.999, 15.441], [-3.222, 2.967, 15.479], [-6.563, 1.905, 16.175], [-1.696, 1.872, 16.186], [-7.26, 4.71, 16.184], [-2.347, 4.678, 16.184], [-4.8, 5.667, 17.362], [0.049, 5.669, 17.336], [-4.111, 2.852, 17.366], [-9.006, 2.868, 17.334], [-5.677, 1.768, 18.06], [-0.81, 1.762, 18.084], [-8.133, 4.574, 18.063], [-3.245, 4.568, 18.068], [-6.554, 3.484, 18.733], [-1.69, 3.472, 18.777], [-7.256, 0.682, 18.743], [-2.368, 0.664, 18.781]]}, "structure_relaxed_in_r2scan": {"lattice_angstrom": [[0.0, 5.61, 0.0], [-9.716, 0.0, 0.0], [2.683, -0.126, 34.949]], "species": ["Ti", "Ti", "Ti", "Ti", "N", "N", "N", "N", "Ti", "Ti", "Ti", "Ti", "O", "O", "O", "O", "Ti", "Ti", "Ti", "Ti", "O", "O", "O", "Zn", "Zn", "Zn", "Zn", "Zn", "Zn", "O", "O", "O", "O", "O", "O", "Zn", "Zn", "Zn", "Zn", "Zn", "Zn", "O", "O", "O", "O", "O", "O", "Zn", "Zn", "Zn", "Zn", "Zn", "Zn", "O", "O", "O", "O", "O", "O", "Zn", "Zn", "Zn", "Zn", "Zn", "Zn", "O", "O", "O", "O", "O", "O", "Zn", "Zn", "Zn", "Zn", "Zn", "Zn", "O", "O", "O", "O", "O", "O", "Zn", "Zn", "Zn", "Zn", "Zn", "Zn", "O", "O", "O", "O", "O", "O", "Zn", "Zn", "Zn", "Zn", "Zn", "Zn", "Zn", "O", "Zn", "O", "O", "Zn", "Zn", "O", "Zn", "Zn", "O", "O", "O", "O", "O", "O", "Ti", "Ti", "Ti", "O", "O", "O", "O", "Ti", "Ti", "Ti", "Ti", "N", "N", "N", "N", "Ti", "Ti", "Ti", "Ti", "Ti", "Ti", "Ti", "Ti", "N", "N", "N", "N", "Ti", "Ti", "Ti", "Ti", "Ti", "Ti", "Ti", "Ti", "N", "N", "N", "N", "Ti", "Ti", "Ti", "Ti"], "cartesian_positions_angstrom": [[-6.807, 4.54, -14.98], [-7.54, 1.728, -14.991], [-1.968, 4.541, -14.959], [-2.694, 1.739, -14.934], [-8.42, 3.473, -14.334], [-1.081, 0.684, -14.313], [-5.942, 0.697, -14.3], [-3.546, 3.479, -14.239], [-9.19, 5.211, -13.639], [-0.299, 2.402, -13.589], [-4.356, 5.193, -13.567], [-5.123, 2.388, -13.547], [-6.0, 4.134, -13.041], [-8.369, 1.341, -13.025], [-1.118, 4.173, -13.004], [-3.548, 1.31, -12.907], [-1.935, 0.309, -12.403], [-7.556, 3.05, -12.422], [-6.816, 0.201, -12.367], [-2.632, 3.088, -12.232], [-8.44, 4.725, -11.87], [-6.018, 1.922, -11.784], [-0.951, 1.936, -11.715], [-4.659, 4.566, -10.472], [-9.362, 2.168, -10.222], [-2.092, 4.566, -9.986], [-3.217, 1.931, -9.925], [-7.33, 4.652, -9.967], [-6.938, 1.773, -9.982], [-0.019, 1.892, -8.272], [-4.814, 4.669, -8.235], [-1.628, 4.668, -8.101], [-8.055, 4.669, -8.139], [-6.456, 1.868, -8.099], [-3.242, 1.848, -7.992], [-9.694, 0.018, -7.606], [-1.589, 2.791, -7.481], [-4.862, 2.858, -7.506], [-3.268, 5.577, -7.447], [-8.121, 2.799, -7.498], [-6.388, 5.595, -7.494], [-6.467, -0.004, -5.534], [-8.103, 2.8, -5.542], [-3.232, -0.009, -5.491], [-4.863, 2.81, -5.531], [0.014, 0.005, -5.604], [-1.6, 2.802, -5.522], [-8.1, 4.679, -4.911], [0.006, 1.848, -4.893], [-4.855, 4.669, -4.881], [-6.476, 1.869, -4.901], [-1.588, 4.681, -4.904], [-3.238, 1.877, -4.903], [-8.097, 4.675, -2.929], [0.0, 1.87, -2.929], [-4.858, 4.675, -2.929], [-6.478, 1.87, -2.929], [-1.619, 4.675, -2.929], [-3.239, 1.87, -2.929], [-6.478, 0.0, -2.296], [-8.097, 2.805, -2.296], [-3.239, 0.0, -2.296], [-4.858, 2.805, -2.296], [0.0, 0.0, -2.296], [-1.619, 2.805, -2.296], [-6.478, 0.0, -0.316], [-8.097, 2.805, -0.316], [-3.239, 0.0, -0.316], [-4.858, 2.805, -0.316], [0.0, 0.0, -0.316], [-1.619, 2.805, -0.316], [-8.097, 4.675, 0.316], [0.0, 1.87, 0.316], [-4.858, 4.675, 0.316], [-6.478, 1.87, 0.316], [-1.619, 4.675, 0.316], [-3.239, 1.87, 0.316], [-8.097, 4.675, 2.296], [0.0, 1.87, 2.296], [-4.858, 4.675, 2.296], [-6.478, 1.87, 2.296], [-1.619, 4.675, 2.296], [-3.239, 1.87, 2.296], [-6.478, 0.0, 2.929], [-8.097, 2.805, 2.929], [-3.239, 0.0, 2.929], [-4.858, 2.805, 2.929], [0.0, 0.0, 2.929], [-1.619, 2.805, 2.929], [-6.417, -0.052, 4.888], [-8.137, 2.83, 4.876], [-3.272, -0.058, 4.871], [-4.778, 2.739, 4.926], [-0.009, 0.009, 4.942], [-1.632, 2.782, 4.944], [-8.068, 4.706, 5.52], [-0.004, 1.876, 5.602], [-4.826, 4.576, 5.632], [-6.434, 1.861, 5.606], [-1.642, 4.672, 5.284], [-3.212, 1.765, 5.772], [-7.71, 2.774, 7.548], [0.13, 2.017, 7.602], [-6.382, 0.384, 7.663], [-4.768, 4.844, 7.665], [-7.96, 4.744, 7.549], [-1.352, 3.016, 8.324], [-3.101, 0.502, 7.994], [-6.5, 1.941, 8.948], [-9.292, 0.241, 8.515], [-4.865, 3.274, 8.814], [-3.104, 2.395, 9.112], [-1.336, 4.991, 8.856], [-8.423, 0.656, 10.313], [-0.953, 2.913, 10.388], [-3.322, 5.732, 10.363], [-5.535, 3.356, 10.668], [-7.083, 1.996, 10.72], [-1.73, 4.64, 10.802], [-2.566, 1.819, 10.905], [-8.112, 3.544, 11.504], [-0.98, 0.724, 11.551], [-5.812, 0.881, 11.645], [-3.218, 3.574, 11.679], [-8.889, 5.304, 11.972], [-0.017, 2.46, 12.069], [-4.297, 5.276, 12.048], [-4.936, 2.584, 12.276], [-0.79, 4.207, 12.83], [-3.348, 1.362, 12.874], [-8.217, 1.402, 12.909], [-5.689, 4.258, 13.092], [-7.342, 3.204, 13.5], [-1.736, 0.322, 13.505], [-2.389, 3.135, 13.549], [-6.6, 0.372, 13.571], [-4.822, 4.127, 14.867], [0.044, 4.142, 14.731], [-4.143, 1.318, 14.79], [-9.042, 1.345, 14.777], [-5.73, 0.229, 15.472], [-0.872, 0.209, 15.42], [-8.122, 3.027, 15.447], [-3.239, 3.0, 15.464], [-6.592, 1.918, 16.19], [-1.726, 1.888, 16.2], [-7.269, 4.718, 16.202], [-2.374, 4.691, 16.193], [-4.813, 5.681, 17.358], [0.03, 5.685, 17.336], [-4.153, 2.871, 17.359], [-9.032, 2.883, 17.332], [-5.709, 1.762, 18.066], [-0.826, 1.759, 18.092], [-8.164, 4.571, 18.073], [-3.268, 4.56, 18.076], [-6.583, 3.468, 18.737], [-1.728, 3.442, 18.791], [-7.275, 0.66, 18.758], [-2.382, 0.637, 18.781]]}}, {"contact_face": "(111)", "contact_strains_percent": [2.1, -3.3], "area_angstrom2": 63.6, "formula": "N21O65Ti47Zn56", "electron_barrier_eV": -0.79, "hole_barrier_eV": 3.29, "interface_energy_J_per_m2": -2.2, "rough_electron_barrier_at_the_opposite_face_eV": -0.1, "depth_of_the_deepest_atom_whose_bonding_differs_from_the_bulks_angstrom": 5.5, "k_mesh": [6, 2, 1], "largest_force_eV_per_angstrom": 0.114, "relaxation_settled": true, "thickest_mixed_layer_angstrom": 1.4, "contact_atoms": 68, "contact_atoms_over_3.6_angstrom_from_the_semiconductors": 27, "structure_from_the_learned_potential": {"lattice_angstrom": [[0.0, 5.61, 0.0], [-11.336, -2.805, 0.0], [-1.799, -0.05, 35.083]], "species": ["Ti", "Ti", "Ti", "Ti", "N", "N", "Ti", "Ti", "Ti", "Ti", "N", "N", "Ti", "Ti", "N", "Ti", "Ti", "O", "Ti", "Ti", "Ti", "Ti", "O", "O", "O", "O", "O", "O", "O", "Zn", "Zn", "Zn", "Zn", "Zn", "Zn", "Zn", "O", "O", "O", "O", "O", "O", "O", "Zn", "Zn", "Zn", "Zn", "Zn", "Zn", "Zn", "O", "O", "O", "O", "O", "O", "O", "Zn", "Zn", "Zn", "Zn", "Zn", "Zn", "Zn", "O", "O", "O", "O", "O", "O", "O", "Zn", "Zn", "Zn", "Zn", "Zn", "Zn", "Zn", "O", "O", "O", "O", "O", "O", "O", "Zn", "Zn", "Zn", "Zn", "Zn", "Zn", "Zn", "O", "O", "O", "O", "O", "O", "O", "Zn", "Zn", "Zn", "Zn", "Zn", "Zn", "Zn", "O", "O", "O", "O", "O", "O", "O", "Zn", "Zn", "Zn", "Zn", "Zn", "Zn", "Zn", "Zn", "O", "Zn", "O", "O", "O", "O", "Zn", "Zn", "Zn", "Zn", "Zn", "O", "O", "O", "O", "O", "O", "Ti", "Ti", "O", "Ti", "N", "N", "Ti", "Ti", "O", "Ti", "Ti", "O", "N", "O", "N", "Ti", "Ti", "Ti", "Ti", "N", "N", "Ti", "Ti", "Ti", "Ti", "N", "N", "Ti", "Ti", "Ti", "Ti", "N", "N", "Ti", "Ti", "Ti", "Ti", "N", "N", "Ti", "Ti", "Ti", "Ti", "N", "N", "Ti", "Ti", "Ti", "Ti", "N", "N"], "cartesian_positions_angstrom": [[-6.452, 3.857, -15.121], [-3.629, 3.16, -15.145], [-9.331, -1.108, -15.126], [-0.776, 2.483, -15.081], [-2.608, 1.402, -14.961], [-8.267, 2.784, -14.936], [-1.54, -0.346, -14.792], [-10.069, 1.676, -14.737], [-4.439, 0.315, -14.718], [-7.23, 1.028, -14.729], [-4.873, 4.079, -13.758], [-10.569, -0.107, -13.758], [-2.439, 1.603, -12.95], [-8.254, 2.908, -12.889], [-1.448, -0.134, -12.775], [-11.023, -1.878, -12.729], [-5.328, 2.444, -12.694], [-4.312, 0.733, -12.65], [-6.072, -0.435, -12.501], [-0.58, 3.668, -12.456], [-3.213, 4.58, -12.429], [-9.104, 0.275, -12.405], [-6.784, 3.454, -11.769], [-2.353, 2.99, -11.589], [-9.262, -1.484, -11.574], [-8.463, 1.511, -11.103], [-4.818, 2.628, -10.662], [-6.23, -0.015, -10.597], [-3.086, -0.214, -10.517], [-10.235, 1.802, -10.256], [-0.08, 2.042, -10.224], [-7.867, -1.089, -10.152], [-6.623, 1.835, -10.117], [-3.264, 1.687, -10.052], [-1.273, 4.908, -9.96], [-4.724, -1.144, -9.918], [-9.741, 1.893, -8.313], [-8.103, -0.95, -8.27], [-11.323, -0.91, -8.239], [-6.531, 1.877, -8.178], [-3.207, 1.858, -8.125], [-1.58, 4.697, -8.051], [-4.855, -0.972, -8.014], [-9.709, 0.041, -7.588], [-8.162, 2.793, -7.533], [-1.593, 2.81, -7.493], [-6.498, -0.002, -7.509], [-11.277, -2.753, -7.484], [-4.878, 2.734, -7.465], [-3.22, -0.017, -7.439], [-9.707, 0.01, -5.621], [-6.5, -0.001, -5.554], [-8.112, 2.81, -5.581], [-3.239, -0.0, -5.495], [-4.868, 2.786, -5.518], [0.023, 0.017, -5.541], [-1.606, 2.806, -5.539], [0.02, 1.887, -4.893], [-8.114, -0.938, -4.898], [-9.711, 1.858, -4.891], [-4.874, -0.941, -4.896], [-6.5, 1.865, -4.891], [-1.603, 4.68, -4.892], [-3.229, 1.877, -4.883], [0.0, 1.87, -2.929], [-8.097, -0.935, -2.929], [-9.716, 1.87, -2.929], [-4.858, -0.935, -2.929], [-6.478, 1.87, -2.929], [-1.619, 4.675, -2.929], [-3.239, 1.87, -2.929], [-9.716, 0.0, -2.296], [-6.478, 0.0, -2.296], [-8.097, 2.805, -2.296], [-3.239, 0.0, -2.296], [-4.858, 2.805, -2.296], [0.0, 0.0, -2.296], [-1.619, 2.805, -2.296], [-9.716, 0.0, -0.316], [-6.478, 0.0, -0.316], [-8.097, 2.805, -0.316], [-3.239, 0.0, -0.316], [-4.858, 2.805, -0.316], [0.0, 0.0, -0.316], [-1.619, 2.805, -0.316], [0.0, 1.87, 0.316], [-8.097, -0.935, 0.316], [-9.716, 1.87, 0.316], [-4.858, -0.935, 0.316], [-6.478, 1.87, 0.316], [-1.619, 4.675, 0.316], [-3.239, 1.87, 0.316], [0.0, 1.87, 2.296], [-8.097, -0.935, 2.296], [-9.716, 1.87, 2.296], [-4.858, -0.935, 2.296], [-6.478, 1.87, 2.296], [-1.619, 4.675, 2.296], [-3.239, 1.87, 2.296], [-9.716, 0.0, 2.929], [-6.478, 0.0, 2.929], [-8.097, 2.805, 2.929], [-3.239, 0.0, 2.929], [-4.858, 2.805, 2.929], [0.0, 0.0, 2.929], [-1.619, 2.805, 2.929], [-9.696, 0.001, 4.886], [-6.463, -0.005, 4.936], [-8.116, 2.792, 4.889], [-3.266, 0.021, 4.932], [-4.859, 2.831, 4.972], [0.046, -0.048, 4.975], [-1.667, 2.807, 4.935], [0.002, 1.879, 5.411], [-8.099, -0.95, 5.495], [-9.668, 1.797, 5.756], [-4.848, -0.914, 5.634], [-6.487, 1.876, 5.239], [-1.645, 4.691, 5.497], [-3.258, 1.857, 5.627], [-11.446, 2.943, 7.874], [-11.33, -0.796, 7.4], [-3.325, 0.03, 8.379], [-8.077, -1.102, 7.448], [-3.298, 1.895, 7.65], [-4.936, -0.824, 7.61], [-1.723, 4.789, 7.544], [-1.633, 2.89, 8.047], [-8.412, 2.564, 7.866], [-6.626, -0.047, 8.28], [-9.609, 0.113, 7.865], [-4.813, 2.93, 8.425], [-10.08, 2.563, 9.105], [-6.599, 1.986, 8.771], [-9.404, -0.46, 9.952], [-1.026, 2.983, 9.96], [-6.627, 4.474, 10.019], [-3.8, 3.726, 9.965], [-9.874, 3.434, 10.771], [-6.855, 2.677, 10.733], [-0.42, 5.284, 11.024], [-1.468, 1.38, 10.956], [-8.681, 1.779, 11.051], [-3.096, 0.342, 10.846], [-4.889, 4.904, 11.073], [-10.594, 0.749, 11.003], [-6.028, 0.965, 11.147], [-2.198, 4.201, 11.143], [-7.816, 0.053, 11.244], [-8.289, 3.913, 12.104], [-11.06, -0.926, 12.138], [-2.561, 2.483, 12.166], [-5.506, 3.308, 12.221], [-8.735, 2.123, 13.09], [-3.091, 0.686, 13.025], [-0.211, 5.634, 13.098], [-5.878, 1.46, 13.107], [-7.681, 0.42, 13.329], [-2.019, 4.626, 13.283], [-3.864, 3.49, 13.405], [-9.525, -0.698, 13.473], [-1.005, 2.832, 13.511], [-6.725, 4.225, 13.555], [-9.998, 3.12, 14.451], [-4.326, 1.704, 14.413], [-2.003, 4.766, 15.334], [-7.659, 0.572, 15.379], [-10.475, 1.34, 15.416], [-4.798, -0.069, 15.394], [-0.943, 3.041, 15.575], [-6.605, 4.446, 15.594], [-2.745, 1.927, 15.721], [-8.42, 3.348, 15.769], [-11.221, -1.488, 15.794], [-5.548, 2.717, 15.794], [-8.893, 1.562, 16.73], [-3.223, 0.155, 16.704], [-0.891, 3.204, 17.641], [-6.547, 4.621, 17.653], [-9.374, -0.218, 17.719], [-3.688, 3.987, 17.686], [-11.174, -1.324, 17.876], [-5.495, 2.893, 17.869], [-1.633, 0.373, 18.002], [-7.303, 1.789, 18.034], [-10.113, 2.56, 18.093], [-4.446, 1.161, 18.073], [-7.772, -0.001, 19.006], [-2.094, 4.202, 18.989]]}, "structure_relaxed_in_r2scan": {"lattice_angstrom": [[0.0, 5.61, 0.0], [-11.336, -2.805, 0.0], [-1.651, 0.038, 35.081]], "species": ["Ti", "Ti", "Ti", "Ti", "N", "N", "Ti", "Ti", "Ti", "Ti", "N", "N", "Ti", "Ti", "N", "Ti", "Ti", "O", "Ti", "Ti", "Ti", "Ti", "O", "O", "O", "O", "O", "O", "O", "Zn", "Zn", "Zn", "Zn", "Zn", "Zn", "Zn", "O", "O", "O", "O", "O", "O", "O", "Zn", "Zn", "Zn", "Zn", "Zn", "Zn", "Zn", "O", "O", "O", "O", "O", "O", "O", "Zn", "Zn", "Zn", "Zn", "Zn", "Zn", "Zn", "O", "O", "O", "O", "O", "O", "O", "Zn", "Zn", "Zn", "Zn", "Zn", "Zn", "Zn", "O", "O", "O", "O", "O", "O", "O", "Zn", "Zn", "Zn", "Zn", "Zn", "Zn", "Zn", "O", "O", "O", "O", "O", "O", "O", "Zn", "Zn", "Zn", "Zn", "Zn", "Zn", "Zn", "O", "O", "O", "O", "O", "O", "O", "Zn", "Zn", "Zn", "Zn", "Zn", "Zn", "Zn", "Zn", "O", "Zn", "O", "O", "O", "O", "Zn", "Zn", "Zn", "Zn", "Zn", "O", "O", "O", "O", "O", "O", "Ti", "Ti", "O", "Ti", "N", "N", "Ti", "Ti", "O", "Ti", "Ti", "O", "N", "O", "N", "Ti", "Ti", "Ti", "Ti", "N", "N", "Ti", "Ti", "Ti", "Ti", "N", "N", "Ti", "Ti", "Ti", "Ti", "N", "N", "Ti", "Ti", "Ti", "Ti", "N", "N", "Ti", "Ti", "Ti", "Ti", "N", "N", "Ti", "Ti", "Ti", "Ti", "N", "N"], "cartesian_positions_angstrom": [[-6.533, 3.849, -15.08], [-3.706, 3.091, -15.124], [-9.433, -1.199, -15.114], [-0.834, 2.456, -15.042], [-2.656, 1.342, -14.944], [-8.306, 2.754, -14.912], [-1.536, -0.37, -14.78], [-10.067, 1.591, -14.75], [-4.455, 0.225, -14.76], [-7.251, 1.02, -14.707], [-4.91, 4.046, -13.744], [-10.604, -0.175, -13.734], [-2.513, 1.56, -12.938], [-8.281, 2.873, -12.85], [-1.496, -0.164, -12.764], [-11.05, -1.951, -12.66], [-5.356, 2.422, -12.695], [-4.356, 0.686, -12.683], [-6.084, -0.46, -12.505], [-0.57, 3.63, -12.455], [-3.224, 4.509, -12.391], [-9.117, 0.242, -12.401], [-6.818, 3.421, -11.714], [-2.289, 2.955, -11.571], [-9.278, -1.54, -11.53], [-8.453, 1.425, -11.058], [-4.777, 2.662, -10.703], [-6.187, -0.009, -10.594], [-3.108, -0.203, -10.532], [-10.252, 1.707, -10.268], [-0.054, 2.02, -10.19], [-7.854, -1.035, -10.162], [-6.604, 1.854, -10.135], [-3.224, 1.723, -10.064], [-1.203, 5.262, -10.046], [-4.717, -1.133, -9.887], [-9.73, 1.903, -8.311], [-8.085, -0.934, -8.272], [-11.295, -0.87, -8.209], [-6.505, 1.892, -8.187], [-3.195, 1.889, -8.137], [-1.559, 4.745, -8.129], [-4.835, -0.955, -7.987], [-9.685, 0.068, -7.569], [-8.146, 2.806, -7.552], [-1.571, 2.874, -7.53], [-6.486, 0.015, -7.509], [-11.266, -2.735, -7.5], [-4.861, 2.747, -7.457], [-3.178, 0.007, -7.457], [-9.696, 0.02, -5.599], [-6.489, 0.007, -5.55], [-8.102, 2.817, -5.589], [-3.225, 0.011, -5.503], [-4.858, 2.792, -5.509], [0.029, 0.027, -5.545], [-1.6, 2.823, -5.558], [0.021, 1.899, -4.905], [-8.102, -0.933, -4.902], [-9.703, 1.874, -4.898], [-4.859, -0.928, -4.905], [-6.494, 1.874, -4.896], [-1.592, 4.69, -4.898], [-3.212, 1.888, -4.892], [0.0, 1.87, -2.929], [-8.097, -0.935, -2.929], [-9.716, 1.87, -2.929], [-4.858, -0.935, -2.929], [-6.478, 1.87, -2.929], [-1.619, 4.675, -2.929], [-3.239, 1.87, -2.929], [-9.716, 0.0, -2.296], [-6.478, 0.0, -2.296], [-8.097, 2.805, -2.296], [-3.239, 0.0, -2.296], [-4.858, 2.805, -2.296], [0.0, 0.0, -2.296], [-1.619, 2.805, -2.296], [-9.716, 0.0, -0.316], [-6.478, 0.0, -0.316], [-8.097, 2.805, -0.316], [-3.239, 0.0, -0.316], [-4.858, 2.805, -0.316], [0.0, 0.0, -0.316], [-1.619, 2.805, -0.316], [0.0, 1.87, 0.316], [-8.097, -0.935, 0.316], [-9.716, 1.87, 0.316], [-4.858, -0.935, 0.316], [-6.478, 1.87, 0.316], [-1.619, 4.675, 0.316], [-3.239, 1.87, 0.316], [0.0, 1.87, 2.296], [-8.097, -0.935, 2.296], [-9.716, 1.87, 2.296], [-4.858, -0.935, 2.296], [-6.478, 1.87, 2.296], [-1.619, 4.675, 2.296], [-3.239, 1.87, 2.296], [-9.716, 0.0, 2.929], [-6.478, 0.0, 2.929], [-8.097, 2.805, 2.929], [-3.239, 0.0, 2.929], [-4.858, 2.805, 2.929], [0.0, 0.0, 2.929], [-1.619, 2.805, 2.929], [-9.703, -0.006, 4.881], [-6.475, -0.009, 4.93], [-8.116, 2.781, 4.89], [-3.265, 0.012, 4.922], [-4.859, 2.813, 4.967], [0.054, -0.061, 4.984], [-1.676, 2.791, 4.932], [-0.004, 1.875, 5.418], [-8.107, -0.959, 5.506], [-9.648, 1.777, 5.76], [-4.852, -0.922, 5.612], [-6.488, 1.869, 5.248], [-1.649, 4.676, 5.495], [-3.263, 1.84, 5.645], [-11.442, 2.927, 7.834], [-11.336, -0.797, 7.408], [-3.353, -0.042, 8.366], [-8.104, -1.117, 7.453], [-3.314, 1.846, 7.66], [-4.971, -0.862, 7.565], [-1.726, 4.766, 7.529], [-1.66, 2.866, 8.062], [-8.409, 2.552, 7.905], [-6.633, -0.069, 8.274], [-9.621, 0.095, 7.913], [-4.845, 2.899, 8.418], [-10.101, 2.499, 9.082], [-6.618, 1.955, 8.755], [-9.433, -0.482, 9.935], [-1.064, 2.976, 9.956], [-6.639, 4.489, 10.005], [-3.789, 3.804, 9.873], [-9.903, 3.408, 10.775], [-6.911, 2.696, 10.794], [-0.442, 5.286, 11.004], [-1.49, 1.37, 10.988], [-8.751, 1.761, 11.051], [-3.134, 0.343, 10.917], [-4.907, 4.921, 11.065], [-10.621, 0.749, 10.974], [-6.049, 0.974, 11.186], [-2.232, 4.191, 11.15], [-7.847, 0.05, 11.245], [-8.277, 3.894, 12.085], [-11.079, -0.93, 12.135], [-2.593, 2.509, 12.177], [-5.494, 3.319, 12.194], [-8.757, 2.119, 13.095], [-3.104, 0.716, 13.051], [-0.23, 5.674, 13.118], [-5.915, 1.518, 13.138], [-7.705, 0.409, 13.329], [-2.033, 4.646, 13.301], [-3.882, 3.499, 13.406], [-9.541, -0.721, 13.461], [-0.991, 2.88, 13.515], [-6.718, 4.255, 13.572], [-9.991, 3.117, 14.443], [-4.311, 1.72, 14.406], [-2.022, 4.739, 15.352], [-7.695, 0.536, 15.382], [-10.487, 1.392, 15.478], [-4.827, -0.001, 15.469], [-0.927, 3.05, 15.58], [-6.599, 4.452, 15.606], [-2.699, 1.913, 15.718], [-8.372, 3.315, 15.738], [-11.152, -1.438, 15.8], [-5.464, 2.774, 15.802], [-8.85, 1.58, 16.742], [-3.18, 0.181, 16.718], [-0.89, 3.185, 17.645], [-6.553, 4.593, 17.662], [-9.356, -0.147, 17.779], [-3.67, 4.063, 17.74], [-11.118, -1.302, 17.884], [-5.433, 2.921, 17.882], [-1.541, 0.355, 17.972], [-7.207, 1.764, 18.0], [-9.993, 2.634, 18.109], [-4.332, 1.228, 18.098], [-7.704, 0.045, 19.016], [-2.008, 4.229, 19.002]]}}], "notes_on_the_results": {"notes": ["in cells 1 and 2 one or more of the contact's atoms have at least four O neighbours, as in their oxide, which the mixed layer's thickness can miss; the barrier is that of this reacted interface", "in cells 1 and 2 the two interfaces together hold much more O than the semiconductor's formula gives, as the search could add and remove atoms; a real contact with less O to draw on could have another barrier", "at electron barriers under 0.37 eV the Fermi level is inside r²SCAN's own conduction band, whose electrons may hold the barrier up", "a negative interface energy may mean that the two crystals gain by reacting, or may come from where a free chemical potential was put in its range. The barrier is that of the arrangements found, and another search could give a different one", "the search could add or remove atoms at the chemical potentials given, as if from a reservoir, and the interface energy includes what that gained; had the two crystals been their only source, with pure elements left over, the same cells would give 0.40 J/m², or less if those elements reacted in turn"]}, "run_times": ["structure search with the learned potential PET-MAD, 2 runs (160 to 189 atoms): 711 to 1,047 s each on 16 vCPUs (AMD EPYC).", "r²SCAN relaxation in our DFT code, 2 runs (160 to 189 atoms): 308 to 468 s each on 16 vCPUs (AMD EPYC, Intel Xeon).", "r²SCAN single point in our DFT code (160 atoms): 704 s on 16 vCPUs (AMD EPYC).", "r²SCAN single point in our DFT code (189 atoms): 196 s on 16 vCPUs (AMD EPYC)."]}